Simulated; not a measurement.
{"formula": "V4CrAl", "space_group": "C2/m", "property": "magnetic moments under pressure", "method": {"name": "r²SCAN, from cells of slightly less and more volume with the shape and atoms relaxed, at 0 K", "program": "dft", "known_error": "In our tests of r²SCAN on three strongly magnetic metals, the net moment's fall with pressure was within 12% of the measured one in two of them, but three times too small in YFe₂, and in 29 crystals whose d ln m/d ln V was 1 or more, another meta-GGA found no magnetic order in half, and typically differed by a factor of two in the rest."}, "notes": ["r²SCAN can give V, Cr or Mn moments that are too large, or that the real metal lacks, and may then make it far too soft. In one test, on ten metals in which a third or more of the atoms were of those elements and had at least 1 μB, three bulk moduli were 24 to 43% below the measured ones, and the rest within 18%.", "The remaining notes are on the crystal's structure and ground state.", "r²SCAN puts the magnetic metals Cr, Fe and Co too low in energy beside many of their compounds, so one that has been made can seem unstable, most of all where that element is among its competing phases.", "r²SCAN can give a metal moments that are too large, or that the real one lacks, and can choose the wrong order."], "structure": {"cell": {"a": 8.978, "b": 4.234, "c": 5.231, "beta": 124.66}, "sites": [["V", "4i", 0.3244, 0, 0.1521], ["V", "4i", 0.3424, 0, 0.6593], ["Cr", "2a", 0, 0, 0], ["Al", "2c", 0, 0, 0.5]], "relaxed_in": "r²SCAN", "starting_structure": "a calculated one from the Alexandria database"}, "values": {"log_moment_slope_with_log_volume": 4.49, "hydrostatic_bulk_modulus_GPa": 118}, "ground_state": {"method": "r²SCAN", "program": "dft", "energy_above_hull_meV_per_atom": 107, "magnetic_order": "antiferromagnetic"}, "notes_on_the_results": {"notes": ["With 2% less and more volume (steps of 0.02 in ln V), and the shape and atoms relaxed, in the same magnetic order, the pressure changes by +2.45 and −2.28 GPa, which is a bulk modulus of 118 GPa. Each 1% of volume changes a by 0.35%, b by 0.30% and c by 0.29%, and the angles too.", "The integral of the spin density's size, which is 1.16 μB per atom, changes by −9.50% when squeezed and by +8.47% when stretched, so d ln m/d ln V is 4.49."]}, "run_times": {"this_property": ["r²SCAN relaxation in a fixed cell, 9 runs (12 atoms, 576 k-points, spin-polarised): from 47 s (2 steps) to 97 s (5 steps) on 16 vCPUs, summing to 10 min."]}}